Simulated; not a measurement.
{"formula": "AgPtAuF6", "space_group": "P-31c", "property": "refractive index and optical absorption", "method": {"name": "r²SCAN with spin–orbit coupling, by independent particles, with the shift that would give HSE06's gap without the coupling, and without excitons, local fields or phonons", "program": "dft", "known_error": "In our tests it missed 15 measured gaps of compounds of Tl, Pb or Bi by 0.4 eV on average, mostly too low, and eight refractive indices were 4% too high."}, "notes": ["Each transition is smeared by 0.1 eV, which limits how well an onset is placed.", "If this gap lies between the filled and the empty d levels of Pt, excitations within that shell can absorb light far below it.", "The onsets share the error of HSE06's gap. We have no test on such crystals, and in our tests on nine compounds of Pd, Pt or Ir without moments, none an oxide, fluoride or chloride, HSE06 missed the measured gap by 0.3 eV on average, either way.", "The remaining notes are on the crystal's structure and ground state.", "r²SCAN puts Cu's and Ag's filled d levels too high, so such a compound's gap is typically 1 to 2 eV too narrow, and can close.", "With spin–orbit coupling a gap in r²SCAN is usually too narrow, so it needn't be nearer the real one than the gap without."], "caution": "Some of these results are doubtful; see the notes after them.", "structure": {"cell": {"a": 6.089, "c": 8.23}, "sites": [["Ag", "2c", "1/3", "2/3", 0.25], ["Pt", "2d", "2/3", "1/3", 0.25], ["Au", "2b", 0, 0, 0], ["F", "12i", 0.0604, 0.3932, 0.6245]], "relaxed_in": "r²SCAN", "starting_structure": "a calculated one from the Alexandria database"}, "values": {"refractive_index_at_long_wavelengths": 2.01, "electronic_permittivity": 4.06, "refractive_index_at_589_nm": 2.19, "refractive_index_at_589_nm_by_polarisation": {"across c": 2.24, "along c": 2.1}, "birefringence_at_long_wavelengths": 0.116, "birefringence_at_589_nm": 0.144, "abbe_number": null, "onset_of_direct_absorption_at_1_per_μm_eV": 2.78, "onset_above_band_gap_eV": 0.4, "onset_of_direct_absorption_at_10_per_μm_eV": 2.92, "direct_absorption_at_589_nm_per_μm": 0, "efficiency_of_an_ideal_solar_cell_0.5_μm_thick_by_direct_absorption_percent": 6.7}, "ground_state": {"method": "r²SCAN", "program": "dft", "energy_above_hull_meV_per_atom": 93, "magnetic_order": "none"}, "notes_on_the_results": {"notes": ["Every transition is moved up by 1.41 eV, which without the coupling would make the least direct gap 2.68 eV, as in HSE06. The coupling narrows r²SCAN's least direct gap by 0.30 eV, to 0.97 eV, which the shift makes 2.38 eV. It narrows r²SCAN's band gap by 0.30 eV, and the same change turns the 2.68 eV in HSE06 into 2.38 eV.", "Direct absorption that is under 1 per μm, but can still matter in a thick piece, begins at the least direct gap of 2.38 eV.", "The polarisations' onsets lie close together: their spread, from where one reaches 1 per μm to where all do, is 0.01 eV.", "Up to 9 eV, the mean ε₂, smoothed by 0.1 eV, has peaks of 5.1 at 3.4 eV and 1.4 at 5.3 eV.", "The mean index rises by 0.2376 from 656 to 486 nm, for an Abbe number of 5.0, which doesn't count, since the crystal absorbs at or near those wavelengths.", "Sunlight (AM1.5G) offers 7.7 mA/cm² above the band gap of 2.38 eV, of which a film 500 nm thick on a mirror, with no reflection at its front, absorbs 3.5. With only the radiative loss of a perfect absorber with that gap, a film's efficiency would be 6.7%. That is as uncertain as the absorption near the edge.", "Without the coupling, by the same functional and shift, absorption would reach 1 per μm at 3.02 eV, which is 0.34 eV above its band gap of 2.68 eV; the index at 589 nm would be 2.13; a film's efficiency would be 4.2%.", "The shift exceeds the unshifted direct gap with the coupling, so the strength of the absorption near the edge is uncertain."]}, "run_times": {"this_property": ["r²SCAN single point, 2 runs (18 atoms): 8 s (48 k-points) and 14 s (180 k-points) on 4 vCPUs (AMD EPYC).", "HSE06 single point with band energies (18 atoms, 81 k-points, bands at 4 k-points): 41 s on 16 vCPUs (AMD EPYC).", "r²SCAN+SOC single point with band energies (18 atoms, 48 k-points, with a search for the band edges over many further k-points): 9 s on 16 vCPUs (Intel Xeon).", "r²SCAN+SOC single point with independent-particle optics (18 atoms, 144 k-points, 3,888-point k-mesh for the optics, 328 bands): 13 min on 16 vCPUs (AMD EPYC).", "r²SCAN single point with independent-particle optics (18 atoms, 144 k-points, 3,888-point k-mesh for the optics, 164 bands): 55 s on 16 vCPUs (AMD EPYC).", "r²SCAN single point with independent-particle optics (18 atoms, 81 k-points, 164 bands, k·p interpolation between the k-points): 63 s on 4 vCPUs (AMD EPYC).", "Together these used 4.0 vCPU-hours."]}}